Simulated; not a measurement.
{"formula": "Y6CoTe2", "space_group": "Amm2", "property": "plasma frequency and Fermi velocity", "method": {"name": "r²SCAN+rVV10", "program": "The DFT code and BoltzTraP2 26.3.1", "known_error": "In our tests on 28 metals, its plasma frequencies missed the measured ones by 13% in the median and were mostly too high, most of all in the magnets Fe and FeSn, at 1.7 and 2.6 times the measured."}, "notes": ["BoltzTraP2 interpolated the bands from 567 irreducible k-points. The sums over the Fermi surface are at 300 K, without spin–orbit coupling. The plasma frequency is Drude's, unscreened. All electrons are taken to have one mean free path λ, which isn't calculated. Correlations that make electrons heavier are left out.", "These are the figures of the magnetic order that is given, and can change much with that order.", "The remaining notes are on the crystal's structure and ground state.", "r²SCAN+rVV10 can give a metal moments that are too large, or that the real one lacks, and can choose the wrong order."], "caution": "The crystal's structure or ground state is in some doubt; see the notes after the results.", "structure": {"cell": {"a": 3.968, "b": 14.583, "c": 8.259}, "sites": [["Y", "2a", 0, 0, 0], ["Y", "2b", 0.5, 0, 0.3674], ["Y", "4d", 0, 0.2019, 0.4005], ["Y", "4e", 0.5, 0.1196, 0.7175], ["Co", "2a", 0, 0, 0.6199], ["Te", "4e", 0.5, 0.1663, 0.1014]], "relaxed_in": "r²SCAN+rVV10", "starting_structure": "a calculated one from the Alexandria database"}, "values": {"plasma_frequency_eV": 1.46, "rms_fermi_velocity_1e5_m_per_s": 1.66, "resistivity_times_mean_free_path_1e-16_ohm_m2": 41.3, "lowest_plasma_frequency_eV": 0.9, "highest_plasma_frequency_eV": 2.03, "resistivity_times_mean_free_path_along_best_axis_1e-16_ohm_m2": 22.5, "resistivity_times_mean_free_path_along_worst_axis_1e-16_ohm_m2": 99.6}, "ground_state": {"method": "r²SCAN+rVV10", "program": "dft", "energy_above_hull_meV_per_atom": 22, "magnetic_order": "antiferromagnetic"}, "notes_on_the_results": {"notes": ["The plasma frequency is 2.03 eV along a, 1.20 along b and 0.90 along c, with a root mean square of 1.46. On their own k-mesh, these sums have 0.79 states per eV and atom at the Fermi level.", "The resistivity times λ is 22.5 × 10⁻¹⁶ Ω m² along a, 55.4 along b and 99.6 along c, with a harmonic mean of 41.3.", "The remaining notes are on the crystal's structure and ground state.", "The crystal's relaxation began in space group P-62m with 9 atoms in the primitive cell, and didn't keep that symmetry.", "Against the structure on which the magnetic orders were first compared, the lowest one's relaxation strains the crystal by up to 1.3% and shifts atoms by up to 0.14 Å."]}, "run_times": {"this_property": ["r²SCAN+rVV10 single point with band energies, 8 runs (18 atoms, 234 k-points, spin-polarised): from 1.7 min (bands at 42 k-points) to 3.8 min (bands at 320 k-points) on 16 vCPUs (AMD EPYC), summing to 22 min.", "BoltzTraP2, band interpolation and Boltzmann transport, 4 runs (18 atoms, 28 bands): from 5 s (42 irreducible k-points) to 9 s (567 irreducible k-points) on 4 vCPUs (Intel Xeon), summing to 26 s.", "Together these used 5.9 vCPU-hours."]}}